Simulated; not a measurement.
{"formula": "Li4SiO4", "space_group": "Cmcm", "property": "effective masses", "method": {"name": "r²SCAN without spin–orbit coupling or phonons, as the bare bands' conductivity masses, averaged over each edge's carriers at 300 K", "program": "The DFT code and BoltzTraP2 26.3.1", "known_error": "We have no test on bands as narrow as its holes', whose masses depend strongly on the functional, and whose real carriers often hop as small polarons, while in our tests the electrons' masses of 12 semiconductors were 8% off HSE06's."}, "notes": ["A carrier's mass is the harmonic mean over directions.", "The distance to the next band is the least at one k-point, among the states within 0.1 eV of the edge.", "The remaining notes are on the crystal's structure and ground state.", "The gap in r²SCAN is typically 20 to 30% too narrow, by our tests."], "structure": {"cell": {"a": 7.525, "b": 7.266, "c": 5.87}, "sites": [["Li", "8e", 0.1637, 0, 0], ["Li", "8g", 0.1489, 0.2774, 0.25], ["Si", "4c", 0, 0.6649, 0.25], ["O", "8f", 0, 0.2059, 0.5185], ["O", "8g", 0.1845, 0.5456, 0.25]], "relaxed_in": "r²SCAN", "starting_structure": "a calculated one from the Alexandria database"}, "values": {"electron_mass_mₑ": 0.64, "electron_masses_by_direction_mₑ": {"along a": 0.59, "along b": 0.64, "along c": 0.69}, "electron_density_of_states_mass_mₑ": 0.63, "effective_density_of_conduction_states_at_300_K_per_cm3": 1.3e+19, "conduction_bottom_at": "Γ", "distance_to_the_next_conduction_band_eV": 1.85, "hole_mass_mₑ": 4.5, "hole_masses_by_direction_mₑ": {"along c": 2.3, "along a": 7.3, "along b": 11}, "hole_density_of_states_mass_mₑ": 6.0, "effective_density_of_valence_states_at_300_K_per_cm3": 3.7e+20, "valence_top_at": "Γ", "distance_to_the_next_valence_band_eV": 0.02}, "ground_state": {"method": "r²SCAN", "program": "dft", "energy_above_hull_meV_per_atom": 0, "magnetic_order": "none"}, "run_times": {"this_property": ["r²SCAN single point with band energies (18 atoms, 60 k-points, bands at 63 k-points): 9 s on 4 vCPUs (Intel Xeon).", "r²SCAN single point with band energies, 4 runs (18 atoms, 60 k-points): from 5 s (bands at 320 k-points) to 11 s (bands at 276 k-points) on 16 vCPUs, summing to 32 s.", "BoltzTraP2, band interpolation and Boltzmann transport (18 atoms, 5 bands, 521 irreducible k-points): 6 s on 4 vCPUs (AMD EPYC).", "Together these used 9.5 vCPU-minutes."]}}